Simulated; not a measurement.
{"formula": "TlIn3F10", "space_group": "Pmma", "property": "orbital make-up of the electronic states", "method": {"name": "r²SCAN, with Löwdin's projections of the states", "program": "our DFT code", "known_error": "In our tests on 61 crystals, our DFT code and VASP agreed within 0.05 eV on a centre and 1 point on a share nine times in ten, but another choice of orbitals often changes a share by 10 to 60% of itself, and typically moves a centre by 0.1 eV, or by 0.3 for an early metal's d and 0.7 for a metal's p."}, "notes": ["Our DFT code projects the states on free atoms' orbitals, made orthogonal by Löwdin's method, and our own script averages over energy, so counts and shares are approximate.", "A shell's centre is the mean energy of the middle 80% of its filled states, over all its element's atoms, and its marks are the means around their 10% and 90% points. Its count includes its share of the bonds, so a formally empty shell has one too.", "What a shell has below the lowest energy that is counted, as in the 2s bands of N, O and F, is left out, so its count can be short.", "Energies are from the valence-band top, and states are counted down to −12 eV, or −17 for Tl 6s and In 5s. A shell may have gaps between its marks, so its centre is a mean and needn't be a level. Weight in a distant band can pull a mark far out, and the centre too.", "The shares of the highest filled and the lowest empty state are means over any states that are degenerate with them. Those within 0.3 eV can differ, since a flatter band nearby can outweigh that state.", "The rest of the states lies in shells that aren't named, such as most elements' outer s, or in no orbital, as between the atoms.", "These states are calculated without spin–orbit coupling, which would split In 5p and Tl 6p.", "The remaining notes are on the crystal's structure and ground state.", "Without spin–orbit coupling, the gap in r²SCAN of a halide of Tl or Pb is typically about 10% too narrow."], "values": {"filled_shells": {"Tl 6s": {"electrons_per_atom": 1.9, "centre_eV": -1.22, "lower_mark_eV": -3.8, "upper_mark_eV": 0.0}, "Tl 6p": {"electrons_per_atom": 0.4, "centre_eV": -2.51, "lower_mark_eV": -3.7, "upper_mark_eV": -0.7}, "In 5s": {"electrons_per_atom": 0.4, "centre_eV": -5.25, "lower_mark_eV": -6.0, "upper_mark_eV": -3.6}, "In 5p": {"electrons_per_atom": 0.5, "centre_eV": -3.45, "lower_mark_eV": -4.6, "upper_mark_eV": -2.3}, "F 2p": {"electrons_per_atom": 5.6, "centre_eV": -2.37, "lower_mark_eV": -4.4, "upper_mark_eV": -1.4}}, "shares_within_0.3_eV_of_the_valence_band_top_percent": {"Tl 6s": 58, "F 2p": 38, "Tl 6p": 2, "In 5p": 1, "the rest": 1}, "shares_within_0.3_eV_of_the_conduction_band_bottom_percent": {"In 5s": 59, "F 2p": 12, "Tl 6p": 9, "In 5p": 5, "Tl 6s": 2, "the rest": 13}, "shares_of_the_highest_filled_state_percent": {"Tl 6s": 65, "F 2p": 32, "Tl 6p": 2, "the rest": 1}, "shares_of_the_lowest_empty_state_percent": {"In 5s": 72, "F 2p": 11, "Tl 6s": 3, "In 5p": 1, "the rest": 12}}, "structure": {"cell": {"a": 7.984, "b": 7.806, "c": 6.648}, "sites": [["Tl", "2e", 0.25, 0, 0.0098], ["In", "2b", 0, 0.5, 0], ["In", "4h", 0, 0.2302, 0.5], ["F", "2d", 0, 0.5, 0.5], ["F", "2f", 0.25, 0.5, 0.9034], ["F", "4i", 0.0425, 0, 0.3242], ["F", "4k", 0.25, 0.2181, 0.5869], ["F", "8l", 0.0608, 0.3017, 0.1948]], "relaxed_in": "r²SCAN", "starting_structure": "a calculated one from the Materials Cloud three-dimensional crystals database, as copied in the data set Massive Atomic Diversity"}, "ground_state": {"method": "r²SCAN", "program": "our DFT code", "energy_above_hull_meV_per_atom": 0, "magnetic_order": "none"}, "run_times": {"this_property": ["Our DFT code, r²SCAN single point with density of states (28 atoms, 4×4×4 k-mesh, 441-point k-mesh for the density of states): 45 s on 16 vCPUs (AMD EPYC)."]}}